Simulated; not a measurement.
{"material": "amorphous SiO₂/largely crystalline HfO₂ with an oxide layer of 50% Al and 50% Be, at 3.6×10¹⁴ cations/cm²", "family": "thinner and thicker dipole layers between amorphous silica and largely crystalline hafnia", "design": {"dopant": "Be", "codopant": "Al", "share": 50, "cations": 4}, "added_cations_1e14_per_cm2": {"Al": 1.81, "Be": 1.81}, "method": "Learned potentials made this structure. NEP89 quenched the two films, and PET-MAD relaxed them, and then, with every mass set to 25 u, melted the middle of the stack at 5000 K, held it at 3200 K for 4.5 ps, cooled it to 1400 K in 9 ps and then to 100 K, and relaxed it. r²SCAN at 500 eV (PAW, Γ point, dipole correction) then relaxed it for up to 12 steps, towards 0.12 eV/Å. Atoms tagged 0 stayed where the potentials put them, and those tagged 2 moved as one body. The undoped stacks' and crystalline oxides' values were calculated beforehand in the DFT code, with the same PAW files. A threshold shift is the vacuum step of a blank, which is the same stack with a layer of HfO₂, less this stack's. The blank's layer has as many cations as this one. What HSE06 adds to the blank is taken from a blank with eight. No cell was tested for whether bonds still join the silica to the hafnia.", "check_against_measurements": "At this dose the method failed its check. With La, Al and Y, mean shifts from the blank were 0.165 V off, where predicting no shift gives 0.166, though the three came out in the measured order. From the stack with no layer, which wasn't the check's zero, they were 0.05 V off. The measured values were interpolated or scaled from other doses, and the other elements and quantities are unchecked at this one. Measured with Al alone, in other stacks: +40 mV for each 10¹⁴/cm² (Suarez-Segovia et al., IEEE Electron Device Letters), and +0.12 V for 0.56 nm of its oxide (Zheng et al., IEEE Transactions on Electron Devices, 2022). No measured shift was compared for Be.", "limits": "There is no silicon channel, gate metal or fixed charge, and the layer was put at the interface by hand. The potentials have no explicit long-range electrostatics. PET-MAD's energies favour large dipoles more than r²SCAN's do, so it probably exaggerates differences between layers. The slab's free faces can set its gap. The melt's height is fixed by an assumed volume for each oxide, which the added thickness mostly repeats.", "note": "This is one small glass. Its step scatters from glass to glass by 0.6 to 1.2 V, depending on the layer, so only the mean of many is a prediction. A state's shares are as the DFT code divides it among the atoms, and another division would give other shares.", "zero_of_the_shifts": "The blank only adds HfO₂ to HfO₂, which should shift nothing, yet its vacuum step lies 0.21 ± 0.05 V from that of the stack with no layer, for an unknown cause. So the zero of these shifts is unsure by about that much, and those from the blank were mostly more negative than the measured ones.", "threshold_shift_of_all_cells_V": {"mean": 0.135, "standard_error": 0.071, "cells": 126, "mean_from_the_stack_with_no_layer": 0.341}, "r2SCAN": {"vacuum_step_hafnia_less_silica_eV": -2.178, "slab_gap_eV": 3.626, "highest_filled_state_shares": {"O": 0.96, "Si": 0.03, "Hf": 0.01, "Al": 0.0, "Be": 0.0}, "lowest_empty_state_shares": {"O": 0.46, "Si": 0.0, "Hf": 0.54, "Al": 0.0, "Be": 0.0}, "threshold_shift_V": 1.058, "largest_force_left_eV_per_angstrom": 0.117, "dopants": {"Al": {"effective_coordination_number": 3.91, "oxygen_bond_angstrom": 1.758, "share_of_its_oxygens_on_Si": 0.12, "share_of_its_oxygens_on_Hf": 0.88}, "Be": {"effective_coordination_number": 3.35, "oxygen_bond_angstrom": 1.597, "share_of_its_oxygens_on_Si": 0.43, "share_of_its_oxygens_on_Hf": 0.86}}, "Si_O_Si_bridges": 42, "oxygens_on_one_Si": 12, "O_O_bonds": 0}, "HSE06_on_that_structure": {"vacuum_step_hafnia_less_silica_eV": -2.325, "slab_gap_eV": 4.685}, "structure_from_the_learned_potentials": {"cell_angstrom": [10.5, 10.5, 27.0], "elements": "O O O O Si O O Si O O O Si O O Si O O Si O O O O O O O O O O Si O Si O Si O O Si O Si O O O O Si O Si O O Si O O Si Si Si O O Si O O O O O Si Si O Si Si O Si Si Si O O O O O O O O O O O Hf Hf O Hf Hf O O O O O O O O O O O O O Hf O Hf O Hf O O O Hf O O O O Hf O O O O O Hf O Hf O Hf Hf Hf Hf Hf Hf Hf Hf O O O Hf Hf O O Hf O O O Hf O Hf Al O Be O O O O Al Be", "tags": "101111010100111100110011010010011000100010010101010101110000000101001001112111112221212111222121222222121211122211112212112111112122122222221112111111111", "positions_angstrom": [[1.212, 2.148, 9.652], [8.316, 8.392, 5.386], [3.04, 7.569, 14.145], [1.458, 10.142, 12.323], [4.445, 1.309, 14.645], [8.925, 5.229, 12.534], [6.318, 6.711, 5.208], [4.367, 2.008, 11.875], [1.421, 1.264, 5.462], [4.965, 1.085, 10.623], [6.534, 1.057, 5.886], [5.37, 5.598, 5.899], [5.021, 8.86, 10.154], [4.291, 5.455, 9.766], [8.598, 8.785, 11.4], [10.335, 2.057, 11.89], [9.181, 1.003, 5.528], [1.27, 0.757, 8.758], [10.17, 8.412, 11.454], [4.812, 3.475, 11.397], [0.269, 9.429, 5.662], [5.67, 9.144, 5.694], [7.89, 7.43, 12.051], [3.217, 7.55, 8.675], [2.613, 5.385, 7.502], [6.654, 5.292, 10.965], [7.86, 4.992, 8.064], [8.038, 2.604, 7.244], [5.052, 5.034, 11.161], [3.978, 0.631, 5.662], [2.709, 4.539, 6.118], [9.0, 6.132, 10.04], [3.402, 8.489, 9.951], [3.137, 3.019, 6.416], [5.168, 0.045, 7.96], [8.206, 8.943, 8.286], [3.124, 10.082, 9.654], [0.126, 0.5, 6.045], [1.202, 4.577, 5.526], [2.591, 0.856, 7.832], [3.628, 2.544, 15.334], [9.595, 8.329, 7.708], [6.825, 8.054, 5.969], [4.631, 5.821, 12.522], [2.78, 1.459, 6.331], [2.836, 1.965, 12.365], [8.992, 4.563, 5.724], [8.059, 5.934, 11.348], [10.44, 6.802, 5.734], [5.204, 1.612, 13.263], [10.389, 5.257, 6.207], [1.042, 9.224, 11.109], [3.793, 6.082, 8.343], [0.716, 10.022, 9.712], [9.49, 3.583, 9.751], [8.628, 10.184, 14.018], [3.939, 5.173, 5.23], [8.042, 10.459, 7.721], [7.034, 8.044, 7.598], [0.086, 0.824, 7.657], [4.993, 6.322, 7.3], [9.786, 8.22, 6.092], [7.77, 4.099, 6.714], [8.09, 9.011, 9.891], [9.235, 4.966, 8.933], [4.727, 10.412, 9.541], [6.305, 4.276, 6.056], [5.329, 0.082, 6.337], [0.262, 3.043, 10.659], [7.97, 1.132, 6.609], [10.423, 5.112, 7.841], [2.242, 8.091, 10.995], [2.884, 5.14, 15.182], [10.24, 7.596, 15.608], [5.772, 7.017, 21.738], [9.683, 6.923, 18.176], [4.461, 3.507, 18.186], [7.139, 7.194, 17.314], [4.138, 10.312, 18.116], [7.28, 9.82, 17.304], [8.534, 1.765, 19.976], [1.814, 8.762, 21.364], [4.401, 0.014, 20.265], [5.272, 1.037, 16.063], [9.648, 3.515, 20.265], [7.115, 5.221, 16.451], [5.813, 5.26, 19.782], [10.052, 3.819, 17.999], [8.317, 8.707, 14.771], [6.804, 6.106, 14.545], [8.214, 7.011, 21.791], [2.962, 0.013, 21.789], [3.286, 5.264, 19.977], [7.607, 0.759, 14.656], [0.521, 7.015, 21.736], [4.973, 8.254, 15.651], [5.772, 3.513, 21.74], [0.564, 8.761, 19.78], [2.962, 3.513, 21.792], [1.814, 5.263, 21.364], [8.213, 0.012, 21.789], [7.066, 8.762, 21.366], [4.276, 7.044, 18.162], [1.815, 1.761, 21.365], [1.032, 2.708, 14.994], [0.563, 5.264, 19.778], [1.865, 0.899, 17.396], [1.712, 9.492, 17.989], [5.077, 5.359, 16.218], [3.285, 1.764, 19.976], [8.536, 8.762, 19.976], [8.534, 5.264, 19.974], [8.899, 8.416, 16.939], [7.061, 3.282, 16.672], [3.394, 0.079, 14.534], [9.268, 1.399, 16.922], [8.213, 3.515, 21.792], [5.812, 1.755, 19.783], [4.708, 6.305, 14.427], [0.562, 1.754, 19.78], [3.511, 5.192, 17.446], [0.387, 6.05, 13.677], [7.065, 1.761, 21.367], [5.658, 8.562, 17.554], [3.754, 1.815, 17.375], [1.499, 6.734, 15.196], [0.43, 2.344, 16.908], [8.88, 6.65, 14.217], [4.4, 3.514, 20.269], [7.38, 1.319, 16.492], [2.962, 7.013, 21.79], [5.813, 8.761, 19.782], [1.595, 6.038, 17.195], [9.651, 0.014, 20.263], [7.065, 5.263, 21.367], [3.285, 8.763, 19.975], [0.522, 3.515, 21.734], [4.4, 7.015, 20.266], [5.772, 0.014, 21.738], [0.521, 0.013, 21.736], [0.837, 4.364, 11.404], [1.045, 1.33, 13.223], [8.951, 5.414, 15.75], [9.651, 7.014, 20.263], [0.148, 5.463, 17.993], [2.213, 8.598, 16.341], [0.068, 5.136, 12.437], [10.13, 0.22, 14.216], [2.262, 3.463, 17.133], [8.255, 9.966, 12.429], [10.284, 9.648, 17.673], [3.451, 8.978, 15.116], [2.392, 3.532, 15.394]]}, "structure_after_r2SCAN": {"cell_angstrom": [10.5, 10.5, 27.0], "elements": "O O O O Si O O Si O O O Si O O Si O O Si O O O O O O O O O O Si O Si O Si O O Si O Si O O O O Si O Si O O Si O O Si Si Si O O Si O O O O O Si Si O Si Si O Si Si Si O O O O O O O O O O O Hf Hf O Hf Hf O O O O O O O O O O O O O Hf O Hf O Hf O O O Hf O O O O Hf O O O O O Hf O Hf O Hf Hf Hf Hf Hf Hf Hf Hf O O O Hf Hf O O Hf O O O Hf O Hf Al O Be O O O O Al Be", "tags": "101111010100111100110011010010011000100010010101010101110000000101001001112111112221212111222121222222121211122211112212112111112122122222221112111111111", "positions_angstrom": [[1.231, 2.178, 9.584], [8.316, 8.392, 5.386], [3.247, 7.641, 13.864], [1.6, 10.104, 12.326], [4.619, 1.415, 14.446], [9.035, 5.288, 12.435], [6.318, 6.711, 5.208], [4.526, 2.019, 11.711], [1.421, 1.264, 5.462], [5.119, 1.021, 10.546], [6.534, 1.057, 5.886], [5.37, 5.598, 5.899], [5.038, 8.795, 10.122], [4.328, 5.488, 9.742], [8.652, 8.84, 11.37], [10.431, 2.064, 11.821], [9.181, 1.003, 5.528], [1.27, 0.757, 8.758], [10.215, 8.44, 11.493], [4.978, 3.454, 11.171], [0.269, 9.429, 5.662], [5.67, 9.144, 5.694], [7.938, 7.481, 12.004], [3.201, 7.555, 8.631], [2.613, 5.385, 7.502], [6.769, 5.32, 10.849], [7.86, 4.992, 8.064], [8.038, 2.604, 7.244], [5.18, 5.023, 11.04], [3.978, 0.631, 5.662], [2.709, 4.539, 6.118], [9.077, 6.197, 9.98], [3.411, 8.468, 9.917], [3.137, 3.019, 6.416], [5.168, 0.045, 7.96], [8.206, 8.943, 8.286], [3.16, 10.075, 9.666], [0.126, 0.5, 6.045], [1.202, 4.577, 5.526], [2.591, 0.856, 7.832], [3.794, 2.659, 15.096], [9.595, 8.329, 7.708], [6.825, 8.054, 5.969], [4.786, 5.779, 12.407], [2.78, 1.459, 6.331], [2.992, 1.982, 12.182], [8.992, 4.563, 5.724], [8.138, 5.995, 11.28], [10.44, 6.802, 5.734], [5.398, 1.701, 13.085], [10.389, 5.257, 6.207], [1.101, 9.223, 11.114], [3.793, 6.082, 8.343], [0.738, 10.044, 9.744], [9.474, 3.597, 9.768], [8.767, 10.325, 13.897], [3.939, 5.173, 5.23], [8.042, 10.459, 7.721], [7.034, 8.044, 7.598], [0.086, 0.824, 7.657], [4.993, 6.322, 7.3], [9.786, 8.22, 6.092], [7.77, 4.099, 6.714], [8.111, 9.031, 9.881], [9.235, 4.966, 8.933], [4.768, 10.349, 9.518], [6.305, 4.276, 6.056], [5.329, 0.082, 6.337], [0.302, 3.068, 10.59], [7.97, 1.132, 6.609], [10.423, 5.112, 7.841], [2.25, 8.053, 10.949], [3.068, 5.232, 14.965], [10.436, 7.737, 15.355], [5.971, 7.09, 21.398], [9.871, 7.024, 17.872], [4.631, 3.596, 17.871], [7.314, 7.328, 17.087], [4.273, 10.371, 17.803], [7.441, 9.952, 17.1], [8.734, 1.838, 19.635], [2.014, 8.835, 21.024], [4.6, 0.086, 19.925], [5.437, 1.157, 15.861], [9.848, 3.588, 19.924], [7.309, 5.339, 16.294], [6.012, 5.333, 19.442], [10.218, 3.88, 17.717], [8.461, 8.841, 14.63], [7.02, 6.189, 14.389], [8.413, 7.084, 21.45], [3.161, 0.086, 21.448], [3.485, 5.337, 19.636], [7.754, 0.919, 14.507], [0.72, 7.088, 21.396], [5.179, 8.375, 15.337], [5.971, 3.586, 21.399], [0.764, 8.834, 19.439], [3.162, 3.586, 21.452], [2.013, 5.336, 21.024], [8.413, 0.085, 21.448], [7.266, 8.835, 21.025], [4.44, 7.149, 17.84], [2.014, 1.834, 21.024], [1.204, 2.82, 14.743], [0.762, 5.337, 19.438], [2.029, 0.964, 17.066], [1.924, 9.574, 17.681], [5.271, 5.43, 16.0], [3.484, 1.837, 19.635], [8.736, 8.835, 19.635], [8.733, 5.337, 19.634], [9.084, 8.561, 16.712], [7.259, 3.411, 16.558], [3.564, 0.194, 14.333], [9.418, 1.481, 16.713], [8.412, 3.588, 21.452], [6.012, 1.828, 19.442], [4.928, 6.4, 14.244], [0.761, 1.827, 19.44], [3.66, 5.279, 17.173], [0.543, 6.106, 13.479], [7.264, 1.834, 21.026], [5.837, 8.679, 17.245], [3.886, 1.91, 17.116], [1.687, 6.841, 14.917], [0.586, 2.402, 16.638], [9.068, 6.753, 14.059], [4.599, 3.587, 19.928], [7.527, 1.453, 16.347], [3.162, 7.086, 21.449], [6.012, 8.834, 19.442], [1.74, 6.116, 16.899], [9.85, 0.087, 19.923], [7.265, 5.336, 21.026], [3.484, 8.836, 19.635], [0.721, 3.588, 21.394], [4.6, 7.088, 19.925], [5.972, 0.087, 21.398], [0.721, 0.086, 21.396], [0.926, 4.384, 11.285], [1.216, 1.38, 13.086], [9.169, 5.537, 15.627], [9.85, 7.087, 19.923], [0.266, 5.536, 17.631], [2.408, 8.685, 16.038], [0.164, 5.177, 12.293], [10.273, 0.332, 14.116], [2.403, 3.542, 16.892], [8.341, 10.077, 12.331], [10.477, 9.784, 17.42], [3.638, 9.061, 14.804], [2.554, 3.637, 15.169]]}, "run_times": ["melt and quench of 2 cells with the learned potential PET-MAD, 64 runs (153 atoms): 2,022 to 5,559 s each on 4 vCPUs (AMD EPYC, Intel Xeon).", "r²SCAN relaxation, 128 runs (153 atoms): 87 to 717 s each on 16 vCPUs (AMD EPYC, Intel Xeon).", "HSE06 single point, 4 runs (153 atoms): 352 to 826 s each on 16 vCPUs (AMD EPYC, Intel Xeon)."]}